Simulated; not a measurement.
{"formula": "La2NiGa10", "space_group": "I4/mmm", "property": "orbital make-up of the electronic states", "method": {"name": "r²SCAN, with Löwdin's projections of the states", "program": "our DFT code", "known_error": "In our tests on 61 crystals, our DFT code and VASP agreed within 0.05 eV on a centre and 1 point on a share nine times in ten, but another choice of orbitals often changes a share by 10 to 60% of itself, and typically moves a centre by 0.1 eV, or by 0.3 for an early metal's d and 0.7 for a metal's p."}, "notes": ["Our DFT code projects the states on free atoms' orbitals, made orthogonal by Löwdin's method, and our own script averages over energy, so counts and shares are approximate.", "A shell's centre is the mean energy of the middle 80% of its filled states, over all its element's atoms, and its marks are the means around their 10% and 90% points. Its count includes its share of the bonds, so a formally empty shell has one too.", "Energies are from the Fermi level, and states are counted down to −12 eV, or −17 for La 5d, Ga 4s and Ga 4p. A shell may have gaps between its marks, so its centre is a mean and needn't be a level. Weight in a distant band can pull a mark far out, and the centre too.", "Densities of states are of both spins, and are converged to about 5%, except beside narrow peaks and in dips. Those at the Fermi level are averaged over about 0.1 eV, so beside a steep edge they take in its tail.", "The rest of the states lies in shells that aren't named, such as most elements' outer s, or in no orbital, as between the atoms. Most metals' empty p shells aren't projected on, so their neighbours' counts and shares take in part of that weight.", "The d shell of La is wide enough to take in part of the neighbours' states, so its weight in the filled states and at the Fermi level can be too high.", "The f shell of La is empty in the free atom, so its count is mixed in from other states, and its weight in the filled states and at the Fermi level depends much on the projection."], "structure": {"cell": {"a": 4.342, "c": 26.095}, "sites": [["La", "4e", 0, 0, 0.1428], ["Ni", "2a", 0, 0, 0], ["Ga", "4d", 0, 0.5, 0.25], ["Ga", "4e", 0, 0, 0.3036], ["Ga", "4e", 0, 0, 0.397], ["Ga", "8g", 0, 0.5, 0.0484]], "relaxed_in": "r²SCAN", "starting_structure": "a calculated one from the Materials Project"}, "values": {"filled_shells": {"La 5d": {"electrons_per_atom": 2.1, "centre_eV": -2.94, "lower_mark_eV": -7.8, "upper_mark_eV": -0.7}, "La 4f": {"electrons_per_atom": 0.2, "centre_eV": -1.52, "lower_mark_eV": -4.8, "upper_mark_eV": -0.2}, "Ni 3d": {"electrons_per_atom": 8.9, "centre_eV": -2.22, "lower_mark_eV": -3.4, "upper_mark_eV": -1.4}, "Ga 4s": {"electrons_per_atom": 1.0, "centre_eV": -7.01, "lower_mark_eV": -10.3, "upper_mark_eV": -2.7}, "Ga 4p": {"electrons_per_atom": 2.1, "centre_eV": -3.81, "lower_mark_eV": -8.6, "upper_mark_eV": -1.0}}, "states_at_the_fermi_level_per_eV_per_atom": 0.23, "mean_states_per_eV_per_atom_in_ranges_from_the_fermi_level": {"−1.5 to 0 eV": 0.34, "−0.3 to 0 eV": 0.19, "0 to 0.3 eV": 0.22, "0 to 1.5 eV": 0.5}, "shares_at_the_fermi_level_percent": {"Ga 4p": 46, "Ga 4s": 17, "La 5d": 15, "Ni 3d": 10, "La 4f": 7, "the rest": 4}, "states_at_the_fermi_level_per_eV_per_atom_of_its_element": {"La 5d": 0.23, "La 4f": 0.11, "Ni 3d": 0.29, "Ga 4s": 0.052, "Ga 4p": 0.14}}, "ground_state": {"method": "r²SCAN", "program": "our DFT code", "energy_above_hull_meV_per_atom": 0, "magnetic_order": "none"}, "notes_on_the_results": {"notes": ["Within 1.5 eV of the Fermi level the density of states, per eV and atom and averaged over about 0.1 eV, is highest (0.79) at the upper end of that range. Within 1.5 eV of the Fermi level it is lowest (0.18) at −0.05 eV."]}, "run_times": {"this_property": ["Our DFT code, r²SCAN single point with density of states (13 atoms, 8×8×8 k-mesh, 15×15×15 k-mesh for the density of states): 53 s on 16 vCPUs (AMD EPYC)."]}}